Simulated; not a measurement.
{"material": "amorphous Hf₀.₇Tb₀.₃O₁.₈₅ on GaN", "family": "amorphous insulators on GaN and silicon carbide", "design": {"channel": "GaN", "host": "Hf", "guest": "Tb", "share": 0.3, "nitrogen": 0}, "what": "one cell of amorphous Hf₀.₇Tb₀.₃O₁.₈₅", "formula": "Hf24Tb10O63", "method": "Quenched from the melt with the learned potential PET-MAD, which also gave the vibrations, and relaxed with its cell in r²SCAN (our DFT code). The gap with vibrations is from one snapshot, so its difference from the gap at rest is noisy. A gap is at Γ. It passes over one filled level for every 20 anions, and up to as many empty ones that are spread over fewer than ten atoms. The optical permittivity is from r²SCAN in VASP.", "check_against_measurements": {"summary": "Barriers for holes were compared with 18 photoemission values from three groups, mostly of simple oxides on GaN. A change of insulator within one group's values was 0.63 eV off, against 1.03 eV for predicting no change, but among the metal oxides alone it was hardly better than predicting no change. Barriers for electrons failed the same check (1.6 eV off, no better than no change), and oxynitrides, the interface's own dipole and the other properties are unchecked.", "properties": {"barrier for holes": {"bar": "missed, with an error in a change of 0.63 eV, where 0.5 was allowed and predicting no change gives 1.03", "least_change_taken_as_resolved": "0.65 eV"}}, "failed": {"barrier for electrons": "an error in a change of 1.63 eV, against a bar of 0.50 and 1.60 for predicting no change"}}, "known_limit": "Against 12 measured cases on GaN and SiC, ten of this method's conduction edges were within about 0.8 eV, as often high as low. MgO's was about 3 eV too low, and that of an oxide of Al and Ti 1.5 eV too high. So a change in the barrier for electrons between insulators was no better than predicting none. Where our DFT code holds a lanthanide's 4f shell in the core, it uses pslibrary's PAW files with an added f projector. That projector was set by agreement with VASP, so a repeat in VASP isn't wholly independent.", "caveats": ["The learned potential treated Tb as Y. DFT has Tb with its 4f shell in the core, so the edges leave out any 4f levels.", "By our own rule, a cell is partly crystallised if its cations' strongest Bragg peak is over half a perfect crystal's. Glassy ones have 0.15 to 0.4 of it, and some lie between.", "The hybrid's gaps of these glasses can miss those of real films by about 2 eV either way. Silica's is 9.9 eV against a measured 8.9 (Afanas'ev and Stesmans, 2000), and MgO's barriers on GaN are 2.3 eV for holes and 0.1 for electrons, against a measured 1.2 and 2.8 (Supardan and colleagues, 2019)."], "quench_ps": 13.8, "partly_crystallised": false, "density_g_cm3": 8.825, "optical_permittivity_zz": 4.101, "gap_ev": {"r2scan": 4.464, "hse06": 5.514, "dielectric_dependent_pbe0": 6.213, "dielectric_dependent_pbe0_with_vibrations": 5.903}, "cations": {"Hf": {"anions_around": 6.208, "median_bond_angstrom": 2.104}, "Tb": {"anions_around": 6.9, "median_bond_angstrom": 2.315}}, "largest_force_left_ev_angstrom": 0.032, "structure_from_learned_potential": {"lattice_angstrom": [[10.935, 0.0, 0.0], [0.0, 10.935, 0.0], [0.0, 0.0, 10.935]], "sites_fractional": [["O", 0.9443, 0.8848, 0.7826], ["O", 0.5337, 0.5342, 0.984], ["O", 0.2794, 0.3232, 0.9612], ["O", 0.7134, 0.9583, 0.8232], ["Hf", 0.5458, 0.8159, 0.2619], ["O", 0.7428, 0.7287, 0.8815], ["O", 0.0223, 0.9819, 0.0028], ["Hf", 0.3164, 0.5244, 0.2297], ["Hf", 0.7702, 0.8136, 0.7071], ["O", 0.8414, 0.1414, 0.7191], ["O", 0.5991, 0.2037, 0.6163], ["Hf", 0.2717, 0.7271, 0.4317], ["O", 0.7389, 0.2548, 0.2926], ["O", 0.0099, 0.1977, 0.9033], ["O", 0.8774, 0.6407, 0.732], ["Hf", 0.5612, 0.0439, 0.5173], ["O", 0.3198, 0.3416, 0.5027], ["O", 0.0971, 0.6867, 0.8377], ["Hf", 0.1488, 0.4277, 0.4942], ["Tb", 0.9866, 0.6194, 0.255], ["O", 0.4457, 0.9437, 0.6117], ["O", 0.3458, 0.1624, 0.6911], ["Tb", 0.1155, 0.1489, 0.0768], ["O", 0.5018, 0.8275, 0.8974], ["Tb", 0.6835, 0.129, 0.1449], ["Hf", 0.9322, 0.9036, 0.1562], ["Tb", 0.8726, 0.3498, 0.9905], ["O", 0.8697, 0.7868, 0.5513], ["Hf", 0.6497, 0.3254, 0.4415], ["O", 0.76, 0.1753, 0.9496], ["O", 0.0158, 0.48, 0.9367], ["O", 0.3995, 0.6976, 0.5685], ["O", 0.9942, 0.4693, 0.3951], ["Hf", 0.6649, 0.857, 0.9811], ["Hf", 0.2665, 0.0125, 0.6178], ["Tb", 0.3374, 0.2392, 0.3273], ["Tb", 0.207, 0.5171, 0.878], ["O", 0.5043, 0.1591, 0.0167], ["Hf", 0.6675, 0.5241, 0.1421], ["O", 0.2475, 0.0599, 0.925], ["O", 0.9632, 0.2558, 0.1512], ["Tb", 0.0406, 0.7398, 0.6436], ["Hf", 0.091, 0.0246, 0.4003], ["Hf", 0.9509, 0.1906, 0.5817], ["Hf", 0.3813, 0.0213, 0.0461], ["O", 0.1573, 0.6043, 0.5437], ["O", 0.5209, 0.1983, 0.4], ["O", 0.6735, 0.7329, 0.126], ["O", 0.2646, 0.0789, 0.4436], ["O", 0.3854, 0.8347, 0.3404], ["O", 0.7995, 0.9685, 0.0382], ["O", 0.5298, 0.3384, 0.8206], ["O", 0.9718, 0.7355, 0.07], ["O", 0.6492, 0.3499, 0.0839], ["O", 0.1835, 0.654, 0.2867], ["Hf", 0.4223, 0.3279, 0.6535], ["Hf", 0.9105, 0.3243, 0.3122], ["O", 0.3086, 0.8433, 0.0417], ["O", 0.7805, 0.5335, 0.9848], ["Tb", 0.6587, 0.5374, 0.8143], ["O", 0.2816, 0.4059, 0.731], ["O", 0.2564, 0.8635, 0.7328], ["O", 0.4189, 0.3755, 0.1841], ["O", 0.2964, 0.1129, 0.1713], ["O", 0.3903, 0.5721, 0.3924], ["O", 0.9265, 0.0223, 0.4843], ["O", 0.2755, 0.5777, 0.0544], ["O", 0.6276, 0.485, 0.3492], ["O", 0.6095, 0.6991, 0.674], ["O", 0.2066, 0.3972, 0.3067], ["O", 0.8172, 0.0018, 0.2605], ["O", 0.1576, 0.8683, 0.4989], ["O", 0.0439, 0.2112, 0.403], ["O", 0.8446, 0.4783, 0.2036], ["O", 0.6471, 0.7376, 0.3981], ["O", 0.8246, 0.3006, 0.4986], ["Hf", 0.7948, 0.8962, 0.4181], ["Hf", 0.5475, 0.6067, 0.486], ["O", 0.5648, 0.4466, 0.583], ["O", 0.6127, 0.968, 0.3597], ["O", 0.9188, 0.7936, 0.31], ["Hf", 0.4319, 0.7823, 0.7246], ["O", 0.7021, 0.949, 0.578], ["Hf", 0.4626, 0.3386, 0.0062], ["Hf", 0.415, 0.6887, 0.0083], ["Tb", 0.1554, 0.8658, 0.9112], ["Hf", 0.8874, 0.0402, 0.8772], ["O", 0.0779, 0.9963, 0.2261], ["O", 0.3627, 0.6481, 0.8312], ["O", 0.0653, 0.3295, 0.6288], ["O", 0.548, 0.9451, 0.1181], ["Hf", 0.9248, 0.639, 0.9121], ["O", 0.1035, 0.0876, 0.6559], ["O", 0.7738, 0.3764, 0.7944], ["Tb", 0.1787, 0.2323, 0.7933], ["Hf", 0.686, 0.2265, 0.7867], ["O", 0.4686, 0.6503, 0.1852]]}, "structure_after_r2scan": {"lattice_angstrom": [[10.959, -0.022, 0.002], [-0.022, 10.721, 0.057], [0.002, 0.057, 11.021]], "sites_fractional": [["O", 0.9388, 0.8803, 0.7923], ["O", 0.5304, 0.5298, 0.9908], ["O", 0.2749, 0.3195, 0.9651], ["O", 0.7069, 0.9697, 0.8261], ["Hf", 0.5422, 0.8237, 0.2625], ["O", 0.7356, 0.7307, 0.8795], ["O", 0.0307, 0.9912, 0.0073], ["Hf", 0.3158, 0.5258, 0.2285], ["Hf", 0.7689, 0.8179, 0.7078], ["O", 0.8376, 0.1436, 0.73], ["O", 0.597, 0.1952, 0.6313], ["Hf", 0.2697, 0.7234, 0.4334], ["O", 0.7387, 0.2548, 0.2981], ["O", 0.0122, 0.2033, 0.9034], ["O", 0.8703, 0.6357, 0.7345], ["Hf", 0.5618, 0.045, 0.5197], ["O", 0.3146, 0.3406, 0.5011], ["O", 0.0934, 0.6828, 0.8314], ["Hf", 0.1429, 0.4161, 0.4899], ["Tb", 0.9909, 0.6167, 0.2431], ["O", 0.4456, 0.9416, 0.6118], ["O", 0.3453, 0.159, 0.6863], ["Tb", 0.1322, 0.1631, 0.0722], ["O", 0.4948, 0.842, 0.8986], ["Tb", 0.6921, 0.1201, 0.157], ["Hf", 0.9459, 0.9092, 0.158], ["Tb", 0.8703, 0.3473, 0.9941], ["O", 0.8672, 0.7865, 0.5531], ["Hf", 0.6537, 0.3321, 0.444], ["O", 0.7686, 0.1647, 0.9663], ["O", 0.014, 0.4849, 0.9472], ["O", 0.3956, 0.6919, 0.5716], ["O", 0.9943, 0.4701, 0.3873], ["Hf", 0.6636, 0.8591, 0.9808], ["Hf", 0.2649, 0.0071, 0.615], ["Tb", 0.342, 0.2364, 0.3238], ["Tb", 0.2051, 0.5144, 0.8786], ["O", 0.5166, 0.1553, 0.9586], ["Hf", 0.6667, 0.5182, 0.1427], ["O", 0.2474, 0.059, 0.9121], ["O", 0.9688, 0.2513, 0.1555], ["Tb", 0.0389, 0.7326, 0.6408], ["Hf", 0.0892, 0.0295, 0.404], ["Hf", 0.9423, 0.189, 0.591], ["Hf", 0.392, 0.0204, 0.0178], ["O", 0.1551, 0.5974, 0.5395], ["O", 0.5201, 0.2072, 0.4133], ["O", 0.6609, 0.7279, 0.123], ["O", 0.2638, 0.0785, 0.4417], ["O", 0.3911, 0.8394, 0.3545], ["O", 0.8076, 0.9522, 0.0417], ["O", 0.5219, 0.35, 0.8168], ["O", 0.9807, 0.7414, 0.0645], ["O", 0.6432, 0.3389, 0.0852], ["O", 0.1849, 0.6569, 0.2858], ["Hf", 0.4222, 0.3265, 0.6492], ["Hf", 0.912, 0.3204, 0.312], ["O", 0.3071, 0.8468, 0.039], ["O", 0.7769, 0.535, 0.986], ["Tb", 0.6557, 0.5302, 0.8144], ["O", 0.2837, 0.4037, 0.7307], ["O", 0.2553, 0.8574, 0.7317], ["O", 0.4215, 0.3782, 0.1808], ["O", 0.3262, 0.1207, 0.1484], ["O", 0.3911, 0.5709, 0.391], ["O", 0.9231, 0.0255, 0.4865], ["O", 0.2722, 0.5793, 0.0537], ["O", 0.6301, 0.4908, 0.346], ["O", 0.6074, 0.7027, 0.6725], ["O", 0.2063, 0.3915, 0.2998], ["O", 0.8319, 0.0077, 0.2622], ["O", 0.1556, 0.8666, 0.4996], ["O", 0.048, 0.2196, 0.4136], ["O", 0.8436, 0.4719, 0.1989], ["O", 0.6467, 0.7449, 0.3961], ["O", 0.8253, 0.3036, 0.5017], ["Hf", 0.7962, 0.8955, 0.4167], ["Hf", 0.5449, 0.6119, 0.4855], ["O", 0.566, 0.4484, 0.5785], ["O", 0.62, 0.9815, 0.3541], ["O", 0.9225, 0.7922, 0.3086], ["Hf", 0.4316, 0.7799, 0.7245], ["O", 0.7021, 0.9488, 0.5763], ["Hf", 0.4619, 0.3369, 0.0024], ["Hf", 0.4133, 0.6907, 0.0097], ["Tb", 0.1517, 0.8633, 0.9116], ["Hf", 0.8919, 0.0445, 0.8841], ["O", 0.0906, 0.007, 0.2305], ["O", 0.3675, 0.6442, 0.8343], ["O", 0.0599, 0.3303, 0.6336], ["O", 0.5514, 0.9542, 0.1174], ["Hf", 0.9214, 0.6424, 0.9113], ["O", 0.1016, 0.0829, 0.6537], ["O", 0.759, 0.3591, 0.8131], ["Tb", 0.1782, 0.2303, 0.7865], ["Hf", 0.6641, 0.2045, 0.811], ["O", 0.4538, 0.6645, 0.1873]]}, "run_times": ["r²SCAN and HSE06 on the channel's crystal in our DFT code (4 atoms): 11 s on 16 vCPUs (Intel Xeon).", "melt, quench and vibrations of the glass with PET-MAD, 6 runs (97 atoms): 1,595 to 2,672 s each on 4 vCPUs (AMD EPYC).", "r²SCAN relaxation of the glass in our DFT code, 6 runs (97 atoms): 107 to 1,004 s each on 16 vCPUs (AMD EPYC, Intel Xeon).", "levels of the glass in our DFT code, once with HSE06 and twice with dielectric-dependent PBE0, 6 runs (97 atoms): 552 to 1,578 s each on 16 vCPUs (AMD EPYC, Intel Xeon).", "melt and quench of the insulator on the channel with PET-MAD, 10 runs (291 atoms): 1,401 to 2,386 s each on 16 vCPUs (AMD EPYC).", "r²SCAN relaxation of the stack in our DFT code, 10 runs (381 atoms): 451 to 1,040 s each on 16 vCPUs (AMD EPYC, Intel Xeon)."]}